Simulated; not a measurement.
{"step": "HCN* → CH* + N*", "face": "Al₃Sc(111)", "about": "Part of a network of reactions for the thermal atomic layer deposition of Al3Sc on itself. The slab was cut from the crystal at rev-vdW-DF2's lattice (a = 4.094 Å), and is 7.3 Å thick, with its lowest 50% of atoms held and Al and Sc outermost. In rev-vdW-DF2 it had the lowest surface energy of 9 endings of 5 low-index faces that aren't polar, each in its smallest cell, at chemical potentials midway between those of the film's equilibria with its two neighbouring solids. In rev-vdW-DF2's tests of this slab with Cl, CO and an adatom, a finer k-mesh than the energies' moved an energy of adsorption by up to 0.03 eV (2.3%), a wider cell (where the site was the same) by 0.04 eV (2.8%), and more held layers by 0.11 eV (7.6%), where the percentages are of those energies' mean size.", "method": "Plane-wave PAW DFT in our DFT code. rev-vdW-DF2 made the structures and vibrations, from starts that learned potentials proposed, and r²SCAN+rVV10, optB88-vdW and RPBE are single points on those structures. optB88-vdW is close kin to rev-vdW-DF2, so their agreement shows little, and RPBE has no dispersion, so it binds large fragments too weakly. A star marks what is adsorbed. Each fragment is alone in its cell on a clean face, where a film that grows is crowded and rough. Energies are electronic, with no zero-point energy unless they say so. The slab is Al48Sc16, with its lowest 32 atoms held, in a cell of 1.16 nm² by 22.5 Å, with a dipole correction. Its k-mesh is 2×2 shifted for structures and 3×3 shifted for energies, which are extrapolated from a Gaussian smearing of 0.2 eV. Each energy had a search for lower electronic states. rev-vdW-DF2's also tested for a magnet, and the other methods have spin only where it found one. Wavenumbers are with the slab held still, so by the reduced mass the stretch of a bond to one of its atoms is too low, by up to about half where that atom is much the lighter. Reactants and products are each at their lowest found, and apart, from runs that aren't among those timed here. Free molecules and solids were relaxed in rev-vdW-DF2 too, in cells and meshes of their own, and each method has one cutoff for them and the slab. Atoms count as bonded within 1.22 times the sum of their covalent radii plus 0.1 Å, and hollows of different stacking aren't told apart.", "search": "The learned potential PET-MAD began 18 scans and 40 guesses with the bonds half made, and refined the lowest, which it also tried at 24 other places. Another learned potential climbed from 32 copies of the lowest tops. DFT tried 4 of the lowest paths, and a lower one may exist. Moves between sites and conformers are taken to be faster than the step. One calculator jumped between all these structures, which is the likely cause of any warning on its trajectory's energy.", "known_errors": ["Against 15 barriers of small molecules on Ru, Rh, Ir and NiAl, derived from measurements (three are those of functionals that match molecular beams, one of them RPBE), the mean absolute error was 0.41 eV (46% of the mean size) in rev-vdW-DF2, 0.50 (55%) in r²SCAN+rVV10, 0.35 (39%) in optB88-vdW and 0.16 (18%) in RPBE. On average rev-vdW-DF2 put the 7 from the gas 0.56 eV (77%) too low, the 5 splittings on the surface 0.29 eV (31%) too low and the 3 recombinations 0.28 eV (22%) too high. In rev-vdW-DF2, 29 differences between them of over 0.2 eV (0.87 on average) were 58% off, and 86% had the right sign. So rev-vdW-DF2 missed our pass mark (0.2 eV and 25%, with differences under 50% off and 85% right in sign). RPBE met it. Trends between faces are barely tested. No measured case had a halogen, a precursor or a large ligand, or was on Mo or a silicide.", "A random 162 steps were searched again on PET-MAD alone, about three times as hard and from another seed. In rev-vdW-DF2 its top was over 0.1 eV lower (about 14% of a typical barrier) in 24, and that much higher in 11. Only 10 of the lower ones were converged saddles that lead to the products, and those were at most 0.5 eV lower.", "As a test of the program alone, VASP made r²SCAN+rVV10 single points on the same structures for 1099 steps of smaller fragments without spin. Its barriers differed from our DFT code's by a mean 0.004 eV (0.6% of their mean size), and by at most 0.03."], "outcome": "The top is a saddle that was converged on DFT's forces, with a negative curvature along its mode. DFT relaxations from its two sides gave the structures before and after it. Those could stop at 0.05 eV/Å, so either may be a shelf and no true minimum.", "top_above_the_reactants_eV": {"rev-vdW-DF2": 0.59, "r²SCAN+rVV10": 0.62, "optB88-vdW": 0.53, "RPBE": 0.72, "range": "0.19 eV, 31% of their mean size (0.09 eV without RPBE)"}, "top_above_the_free_molecule_eV": {"rev-vdW-DF2": -1.15, "r²SCAN+rVV10": -1.32, "optB88-vdW": -1.28, "RPBE": -0.18, "range": "1.14 eV, 116% of their mean size (0.17 eV without RPBE)", "signs": "agree"}, "reaction_energy_eV": {"rev-vdW-DF2": -0.53, "r²SCAN+rVV10": -0.58, "optB88-vdW": -0.65, "RPBE": -0.47, "range": "0.18 eV, 32% of their mean size (0.12 eV without RPBE)", "signs": "agree"}, "rates": {"about": "By transition-state theory, at kT/h over the highest in free energy of the top and the two sides, with no tunnelling, diffusion or count of equivalent paths. Where two fragments meet, a constant is per site, and is to be multiplied by both coverages. The adsorbate's atoms vibrate harmonically on a rigid slab, with imaginary modes and those under 50 cm⁻¹ raised to that, which understates the entropy of what is loosely bound.", "°C": [200, 300, 400], "forward": {"rev-vdW-DF2_zero_point_change_to_the_top_eV": -0.05, "rev-vdW-DF2_prefactor_over_the_top_at_300_°C_per_s": "1.3e+13", "log10_rate_constant_per_s": {"rev-vdW-DF2": [7.3, 8.4, 9.1], "r²SCAN+rVV10": [7.1, 8.2, 9.0], "optB88-vdW": [8.0, 9.0, 9.6], "RPBE": [6.0, 7.3, 8.2], "range": [2.0, 1.7, 1.4], "range_without_RPBE": [0.9, 0.8, 0.6]}}, "backward": {"rev-vdW-DF2_zero_point_change_to_the_top_eV": -0.02, "rev-vdW-DF2_prefactor_over_the_top_at_300_°C_per_s": "1.5e+13", "log10_rate_constant_per_s": {"rev-vdW-DF2": [1.4, 3.5, 5.0], "r²SCAN+rVV10": [0.6, 2.9, 4.4], "optB88-vdW": [0.8, 3.0, 4.6], "RPBE": [0.7, 2.9, 4.5], "range": [0.8, 0.6, 0.6], "range_without_RPBE": [0.8, 0.6, 0.6]}}, "from_the_gas": {"about": "Of an ideal gas that is trapped at every collision, and then either leaves or takes this step, on 15 sites a nm².", "collisions_per_site_and_s_at_10_Pa": [16000.0, 14000.0, 13000.0], "log10_chance_per_collision": {"rev-vdW-DF2": [0.0, 0.0, 0.0], "r²SCAN+rVV10": [0.0, 0.0, 0.0], "optB88-vdW": [0.0, 0.0, 0.0], "RPBE": [-1.7, -2.0, -2.2], "range": [1.7, 2.0, 2.2], "range_without_RPBE": [0.0, 0.0, 0.0]}}}, "in_rev-vdW-DF2": {"apart": {"HCN*": "C to 2 Al and 1 Sc; N to 2 Al and 1 Sc", "CH*": "C to 3 Al and 1 Sc", "N*": "N to 2 Al and 1 Sc"}, "along_the_path": {"before": {"eV_against_the_top_on_the_structures_mesh": -0.57, "parting_C1–N3_Å": 1.51, "bonded": "C to 2 Al and 1 Sc; N to 2 Al and 1 Sc"}, "top": {"eV_against_the_top_on_the_structures_mesh": 0.0, "parting_C1–N3_Å": 2.14, "bonded": "C to 2 Al and 1 Sc; N to 2 Al and 2 Sc"}, "after": {"eV_against_the_top_on_the_structures_mesh": -0.92, "parting_C1–N3_Å": 3.01, "bonded": "C to 2 Al and 1 Sc; N to 2 Al and 2 Sc"}}, "at_the_top": {"bonds_to_the_slab_Å": {"C1–Al(s)": [1.98, 2.06], "C1–Sc(s)": [2.27], "N3–Al(s)": [1.82, 1.85], "N3–Sc(s)": [2.15, 2.52]}, "own_bonds_Å": {"C1–H2": 1.1}, "bader_charge_e": -3.27, "bader_charges_e": {"C1": -1.39, "H2": 0.05, "N3": -1.93}, "work_function_eV": {"clean": 4.43, "with_it": 4.28}, "d_band_centre_of_the_bonded_atoms_when_clean_eV": 1.94, "largest_move_of_a_slab_atom_Å": 0.43, "wavenumbers_cm-1": "444i 138 294 417 514 632 750 796 2990", "structure_Å": "C1 0.00 0.00 0.96; H2 -0.33 0.10 2.01; N3 -1.93 0.08 0.04; Sc(s) 1.74 -1.01 -0.10; Al(s) -0.98 -1.51 -0.04; Al(s) 0.55 1.68 0.06; Sc(s) -1.17 0.56 -2.31; Sc(s) -3.78 -0.98 -0.20; Al(s) -2.63 1.76 -0.01"}}, "notes": ["No barrier was sought between the gas and its adsorbed state."], "run_times": ["a search for a fragment's poses with the learned potential PET-MAD (67 atoms): 186 s on 16 vCPUs (Intel Xeon).", "a search for a step's saddles with the learned potential PET-MAD (67 atoms): 366 s on 16 vCPUs (AMD EPYC).", "rev-vdW-DF2 search for a saddle and its ends in our DFT code, with the learned potential PET-MAD choosing the steps, 2 runs (67 atoms): 355 to 608 s each on 16 vCPUs (AMD EPYC).", "rev-vdW-DF2 relaxation of a slab in our DFT code (64 atoms): 17 s on 16 vCPUs (AMD EPYC).", "rev-vdW-DF2 single point on a slab in our DFT code, with a search for lower electronic states, 3 runs (64 to 67 atoms): 12 to 177 s each on 16 vCPUs (AMD EPYC).", "r²SCAN+rVV10 single point on a slab in our DFT code, with a search for lower electronic states, 2 runs (64 to 67 atoms): 69 to 82 s each on 16 vCPUs (AMD EPYC).", "optB88-vdW single point on a slab in our DFT code, with a search for lower electronic states, 2 runs (64 to 67 atoms): 29 to 42 s each on 16 vCPUs (AMD EPYC).", "RPBE single point on a slab in our DFT code, with a search for lower electronic states, 2 runs (64 to 67 atoms): 25 to 29 s each on 16 vCPUs (AMD EPYC).", "searches for saddles and their ends with a learned potential, and not DFT (67 atoms): 15 s on one shared H100.", "rev-vdW-DF2 force constants of an adsorbate by finite differences in our DFT code (67 atoms): 190 s on 16 vCPUs (AMD EPYC)."]}